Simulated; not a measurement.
{"formula": "RbCaHgBr5", "space_group": "C2/c", "property": "orbital make-up of the electronic states", "method": {"name": "r²SCAN+rVV10, with Löwdin's projections of the states", "program": "our DFT code", "known_error": "In our tests on 61 crystals, our DFT code and VASP agreed within 0.05 eV on a centre and 1 point on a share nine times in ten, but another choice of orbitals often changes a share by 10 to 60% of itself, and typically moves a centre by 0.1 eV, or by 0.3 for an early metal's d and 0.7 for a metal's p."}, "notes": ["Our DFT code projects the states on free atoms' orbitals, made orthogonal by Löwdin's method, and our own script averages over energy, so counts and shares are approximate.", "A shell's centre is the mean energy of the middle 80% of its filled states, over all its element's atoms, and its marks are the means around their 10% and 90% points. Its count includes its share of the bonds, so a formally empty shell has one too.", "Energies are from the valence-band top, and states are counted down to −17 eV. A shell may have gaps between its marks, so its centre is a mean and needn't be a level. Weight in a distant band can pull a mark far out, and the centre too.", "The shares of the highest filled and the lowest empty state are means over any states that are degenerate with them. Those within 0.3 eV can differ, since a flatter band nearby can outweigh that state.", "The empty d shell of Ca is projected on for the shares, and not for the counts.", "The d shell of Ca is wide enough to take in part of the neighbours' states, so its weight in the filled states can be too high.", "These states are calculated without spin–orbit coupling, which would split Br 4p, Hg 5d and Rb 4p.", "The remaining notes are on the crystal's structure and ground state.", "The gap of a halide in r²SCAN+rVV10 is typically 25 to 35% too narrow, by our tests."], "caution": "Some of these results are doubtful; see the notes after them.", "structure": {"cell": {"a": 9.416, "b": 12.544, "c": 10.343, "beta": 111.83}, "sites": [["Rb", "4e", 0, 0.3511, 0.25], ["Ca", "4a", 0, 0, 0], ["Hg", "4e", 0, 0.6838, 0.25], ["Br", "4e", 0, 0.0821, 0.25], ["Br", "8f", 0.1244, 0.2103, 0.6009], ["Br", "8f", 0.1861, 0.4345, 0.9592]], "relaxed_in": "r²SCAN+rVV10", "starting_structure": "a calculated one from the Alexandria database"}, "values": {"filled_shells": {"Rb 4p": {"electrons_per_atom": 6.0, "centre_eV": -9.04, "lower_mark_eV": -9.1, "upper_mark_eV": -9.0}, "Hg 5d": {"electrons_per_atom": 10.0, "centre_eV": -5.39, "lower_mark_eV": -5.6, "upper_mark_eV": -4.0}, "Br 4p": {"electrons_per_atom": 5.7, "centre_eV": -1.12, "lower_mark_eV": -2.7, "upper_mark_eV": -0.3}}, "shares_within_0.3_eV_of_the_valence_band_top_percent": {"Br 4p": 94, "Hg 5d": 4, "Ca 3d": 1, "the rest": 1}, "shares_within_0.3_eV_of_the_conduction_band_bottom_percent": {"Br 4p": 30, "Ca 3d": 5, "the rest": 65}, "shares_of_the_highest_filled_state_percent": {"Br 4p": 95, "Hg 5d": 4, "the rest": 1}, "shares_of_the_lowest_empty_state_percent": {"Br 4p": 25, "Ca 3d": 5, "the rest": 69}}, "ground_state": {"method": "r²SCAN+rVV10", "program": "our DFT code", "energy_above_hull_meV_per_atom": 43, "magnetic_order": "none"}, "notes_on_the_results": {"notes": ["The highest energy at which Rb 4p holds most of the states is −9.01 eV, and the next band begins 3.40 eV above that.", "The rest of the states lies in shells that aren't named, such as most elements' outer s, or in no orbital, as between the atoms. At the conduction-band bottom it is so large that the named shells are a poor description. Most metals' empty p shells aren't projected on, so their neighbours' counts and shares take in part of that weight."]}, "run_times": {"this_property": ["Our DFT code, r²SCAN+rVV10 single point with density of states, 2 runs (16 atoms, 48 k-points, 384-point k-mesh for the density of states): 65 to 93 s each on 16 vCPUs (Intel Xeon).", "Of these, the runs added for the analysis of the shells (methods run: r²SCAN+rVV10) used 25 vCPU-minutes.", "Of these, the runs added for the analysis of the band edges (methods run: r²SCAN+rVV10) used 17 vCPU-minutes.", "A calculation may also rest on runs that weren't added for it."]}}